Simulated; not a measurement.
{"formula": "GaAl3O6", "space_group": "P-1", "property": "point defect", "of": {"defect": "O vacancy", "site": ["O", "2i", 0.1165, 0.8329, 0.6678]}, "method": {"name": "HSE06 supercell at one k-point, with the atoms relaxed from where r²SCAN left them after a search in PBEsol, and corrected for its size, with r²SCAN's changes of energy in a larger supercell of 240 atoms", "program": "VASP 6.6.1, with our DFT code for the band gap and the permittivities, and pydefect 0.10.1 for the correction", "known_error": "Seven anion vacancies' levels were 0.5 eV from measured ones on average; those tests had no larger supercell and no relaxation in the hybrid."}, "notes": ["Only the nearest neighbours are listed, so longer bonds may be left out. An element's sites are numbered in the order in which the structure lists them.", "The remaining notes are on the crystal's structure and ground state.", "The gap in r²SCAN is typically 20 to 30% too narrow, by our tests."], "caution": "Some of these results are doubtful; see the notes after them.", "values": {"host_band_gap_eV": 5.8, "stable_charges": [2, 0], "further_charges_may_be_stable": true, "transition_levels": [{"charges": "+2/0", "above_valence_band_eV": 2.84, "below_conduction_band_eV": 2.96}]}, "structure": {"cell": {"a": 5.67, "b": 5.864, "c": 6.13, "alpha": 76.17, "beta": 76.28, "gamma": 89.99}, "sites": [["Ga", "2i", 0.2041, 0.2051, 0.181], ["Al", "2i", 0.2035, 0.7043, 0.1822], ["Al", "2i", 0.3173, 0.0799, 0.6822], ["Al", "2i", 0.3179, 0.579, 0.6813], ["O", "2i", 0.1093, 0.3299, 0.6803], ["O", "2i", 0.1165, 0.8329, 0.6678], ["O", "2i", 0.2577, 0.5078, 0.003], ["O", "2i", 0.2586, 0.9907, 0.0034], ["O", "2i", 0.433, 0.6613, 0.3453], ["O", "2i", 0.4389, 0.1643, 0.3518]], "relaxed_in": "r²SCAN", "starting_structure": "an ordered model of a disordered alloy, made by putting other elements into a structure from the Materials Project or the Crystallography Open Database and relaxing it with the learned potential PET-OMat"}, "ground_state": {"method": "r²SCAN", "program": "our DFT code", "energy_above_hull_meV_per_atom": 12, "magnetic_order": "none"}, "notes_on_the_results": {"notes": ["Charges from +2 to 0 were calculated, in a supercell of 120 atoms whose images lie 10.2 Å apart. There, at one mean-value k-point, away from Γ, VASP relaxed 23 defect structures with PBEsol, and then, with r²SCAN, the best at each charge that the defect held. A relaxation stops, often at its first step in the second functional, once it is predicted to gain under 4 meV more in the first or 8 meV in the second, and that gain is counted. One that runs out of steps may have up to 50 meV left. The size correction (after Kumagai and Oba) uses a static permittivity of 8.2 to 9.6 by axis. Each of three sites of O had its own search through the charges. The numbers here are for the site O2, on which the defect costs least in r²SCAN, to within 0.1 eV, in mid-gap. Of the six sites that O has, only three were calculated.", "VASP then relaxed the perfect cell and three of the defect's structures in HSE06, on the same lattice. The perfect cell's atoms moved by up to 0.01 Å, which gained 0.03 eV, and the defect's structures were given the same moves beforehand. The valence-band top is the perfect cell's highest level, moved by r²SCAN's step from its k-point to the true top. The gap of 5.80 eV is HSE06's by our DFT code on r²SCAN's structure, plus the 0.04 eV by which relaxing widened it at the cell's k-point.", "With r²SCAN, VASP also relaxed the states that are stable or nearly so in a larger supercell, of 240 atoms whose images lie 14.1 Å apart, and corrected them likewise. That changed their energies by +0.01 eV at +2, +0.03 eV at +1 and +0.04 eV at 0. HSE06 wasn't run in that cell, and its energies at those charges are given the same changes.", "As the Fermi level rises through the gap, the defect's charge goes from +2 to 0. (+2/0) lies 2.84 eV above the valence-band top and 2.96 eV below the conduction-band bottom. It takes more than one electron at once (negative U), and there the charge +1 lies 0.13 eV higher. No negative state was found to be stable in the gap.", "Counting from the valence-band top, the study from r²SCAN's energies, in HSE06's gap of 5.76 eV on r²SCAN's structure, has (+2/0) at 2.79 eV.", "At a charge of +2, one Ga atom nearby moves 1.1 Å away from the site, and then has 3 O at 1.80 Å. At a charge of 0, its nearest Ga (at first 1.81 Å away) moves about 0.4 Å inwards, and its 2 nearest Al (at first 1.87 Å away) move about 0.1 Å outwards.", "The defect's own relaxation in HSE06 gained 0.02 eV at +2, 0.01 eV at +1 and 0.01 eV at 0.", "The following capture's numbers are only for information, and aren't settled, since one of its two states isn't counted as stable. At a charge of +1 the defect can capture a hole from the valence-band top, which frees 2.97 eV. The atoms then move, by 9.7 amu^½ Å in mass-weighted distance, and give 2.27 eV to phonons, so the emission peaks at 0.70 eV. Of that relaxation, 0.49 eV is the correction for the cell's size, mostly for the ions' polarisation beyond it. The motion and its forces are only those within the cell. By the forces that set off that motion, the phonons' mean energy is 46 meV, and so the Huang–Rhys factor is 49. That makes the band 0.76 eV wide at half its height in the cold, and 0.90 eV at 300 K. The two states' parabolas cross 0.05 eV up, which is the classical barrier to capture without light. Any error in HSE06's gap passes into these energies. This capture is at the level (+2/+1), 2.97 eV above the valence-band top and 2.83 eV below the conduction-band bottom. That isn't among the levels above, since the state at a charge of +1 misses being stable by 0.13 eV where it comes nearest. In that state, with one unpaired electron and 50% of the atoms' spin on one Ga, its nearest Ga (at first 1.81 Å away) moves about 0.05 Å inwards, and its 2 nearest Al (at first 1.87 Å away) move about 0.2 Å outwards.", "No run was made at a negative charge, since the search stops where PBEsol shows no level of the defect's own for more electrons, so such a state isn't ruled out.", "The levels on the other sites are only for information, and are from r²SCAN's energies in the first supercell, counted from HSE06's valence-band top. On O6 it costs 0.39 eV more in mid-gap, and has (+2/0) at 2.86 eV. On O3 it costs 0.01 eV less in mid-gap, and has (+2/0) at 2.39 eV. Another site is within 0.1 eV of the cheapest somewhere in the gap, and its donor and deepest levels may differ from the reported site's by over 0.25 eV, so the real crystal may have both sites' levels.", "HSE06 often makes so wide a gap too narrow, by a few tenths of an eV or, in the widest, by over 2 eV, so levels may lie further from one edge or both than is given, and one just inside the true gap may be missed."]}, "run_times": {"this_property": ["Our DFT code, r²SCAN single point (20 atoms, 48 k-points): 9 s on 4 vCPUs (Intel Xeon 6975P-C).", "Our DFT code, HSE06 single point with band energies (20 atoms, 36 k-points, bands at 6 k-points): 82 s on 16 vCPUs (AMD EPYC).", "Our DFT code, r²SCAN single point with band energies (20 atoms, 100 k-points, bands at 4 k-points): 10 s on 4 vCPUs (AMD EPYC 9R45).", "Our DFT code, r²SCAN DFPT Γ-point phonons, permittivity and Born charges with their ground state (20 atoms, 48 k-points, further k-points of its own for the field's response): 4 s on one H100 GPU.", "pydefect, finite-size charge corrections, 24 runs: 2 to 3 s each on 4 vCPUs, summing to 56 s.", "Its runs, timed or not, include those on the perfect crystal, and the semilocal search for the defect's structures."]}}